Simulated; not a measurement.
{"formula": "Rb2HgU3Se8", "space_group": "P1", "property": "Bader charges", "method": {"name": "r²SCAN+rVV10, with Bader's analysis of the density", "program": "our DFT code", "known_error": "In our tests on over 100 crystals, our DFT code's and VASP's mean charges of an element differed by 0.01 e in the median, and by about 0.3 e at most, in perchlorates, where our DFT code's match a calculation with all the electrons."}, "notes": ["Sites are numbered by element in the order of the structure's list, and are given only where an element's atoms differ by 0.05 e or more.", "A Bader charge is not an oxidation state: in a salt it's usually smaller, and in an alloy it also counts how the atoms share the space.", "Our own script averages the atoms' charges, and gives any maximum of the density on a bond between two like atoms of a non-metal or metalloid to those atoms.", "The values leave out spin–orbit coupling.", "The remaining notes are on the crystal's structure and ground state.", "A partly filled 5f shell has several states in r²SCAN, and a calculation can end in one that is up to 0.1 eV per atom above the lowest, with another gap and another ranking of the magnetic orders. An order of the 5f electrons can distort a crystal far more here than it really does: in our tests it strained a cubic one by 3.5%.", "The ground state's moments on uranium are the spins alone, without the orbital moments that spin–orbit coupling brings. The real moments on uranium, and their order, may be quite different, or they may vanish.", "r²SCAN puts the filled 5f levels of uranium too high and the empty ones too low, so the real gap may be much wider than r²SCAN's.", "The ground state's two gaps alone don't show whether spin–orbit coupling has inverted the bands.", "r²SCAN+rVV10 can choose the wrong magnetic order, or give one to a crystal that really has none."], "caution": "The crystal's structure or ground state is in some doubt; see the notes after the results.", "structure": {"cell": {"a": 8.212, "b": 8.329, "c": 8.535, "alpha": 73.81, "beta": 89.4, "gamma": 60.78}, "sites": [["Rb", "1a", 0, 0, 0], ["Rb", "1a", 0.3425, 0.3253, 0.0235], ["Hg", "1a", 0.5032, 0.8968, 0.9406], ["U", "1a", 0.4337, 0.6368, 0.4935], ["U", "1a", 0.9279, 0.1399, 0.4908], ["U", "1a", 0.9321, 0.6352, 0.4938], ["Se", "1a", 0.1141, 0.2505, 0.6672], ["Se", "1a", 0.1245, 0.7412, 0.6873], ["Se", "1a", 0.2156, 0.5652, 0.3067], ["Se", "1a", 0.2242, 0.0308, 0.3169], ["Se", "1a", 0.6353, 0.2434, 0.6714], ["Se", "1a", 0.6575, 0.6949, 0.6835], ["Se", "1a", 0.7405, 0.5354, 0.3021], ["Se", "1a", 0.7464, 0.0223, 0.3171]], "relaxed_in": "r²SCAN+rVV10", "starting_structure": "a calculated one from the Alexandria database"}, "values": {"mean_charges_e": {"Rb": 0.82, "Hg": -0.02, "U": 1.99, "Se": -0.95}, "charges_of_unlike_sites_e": {"Se1": -0.89, "Se2": -1.06, "Se3": -0.98, "Se4": -0.97, "Se5": -0.95, "Se6": -0.84, "Se7": -0.96, "Se8": -0.95}, "mean_basin_volumes_Å3": {"Rb": 29.3, "Hg": 40.9, "U": 20.3, "Se": 38.0}}, "ground_state": {"method": "r²SCAN+rVV10", "program": "our DFT code", "energy_above_hull_meV_per_atom": 116, "magnetic_order": "ferrimagnetic", "kind_of_order_is_decided_in_this_method": false}, "notes_on_the_results": {"notes": ["The basins leave out 4% of the cell, where the density is under 0.001 electrons per bohr³.", "The remaining notes are on the crystal's structure and ground state.", "The crystal's relaxation began in space group R3m with 14 atoms in the primitive cell, and didn't keep that symmetry.", "The magnetic order is undecided, since the lowest states are too close to rank with confidence."]}, "run_times": {"this_property": ["Our DFT code, r²SCAN+rVV10 single point with Bader charges (28 atoms, 48 k-points, spin-polarised): 19 min on 16 vCPUs (Intel Xeon)."]}}